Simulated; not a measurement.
{"formula": "MnVO3", "space_group": "P-1", "property": "lattice thermal conductivity", "of": {"temperature_K": 300}, "method": {"name": "the phonons' Boltzmann equation with three-phonon, four-phonon and isotope scattering but none by spins, and wave-like tunnelling between branches, on forces from r²SCAN+U", "program": "The DFT code, phono3py 4.13 and FourPhonon 1.3, with our own scripts for the force constants", "known_error": "In our test of r²SCAN near 300 K on 44 crystals that are bonded in three dimensions, it lay typically 13% above single crystals' measured values and 50% above polycrystals', and one in ten was off by a factor of 2. None of those was a metal or a magnet, or held hydrogen."}, "notes": ["The crystal is taken as perfectly ordered, and any mixing of its elements on one kind of site, as in a solid solution, would usually lower the conductivity, and greatly if their masses differ widely.", "The conductivity is a mean over directions, for the perfect lattice as it is at 0 K, whether or not that survives to this temperature.", "The force constants were fitted to the forces in 70 randomly displaced supercells, with Born charges found by perturbation theory with PBEsol+U, on the crystal as relaxed in that, with a U of 3.9 eV on Mn and 2.4 eV on V.", "The forces are those of the antiferromagnetic state that was calculated, at 0 K. Heat that the spins carry is left out, and so is their scattering of phonons. That scattering would lower the lattice's part, above all where the spins are disordered. In our test at 300 K, MnF₂, MnO and MnTe, and NiO and Fe₂O₃ with a U, came out at 0.7 to 1.4 times their measured conductivities, but Cr₂O₃ at 3.4 times.", "The strongest bonds set the cubic forces' share, which says little of a loosely held atom.", "The carriers' medians are weighted by the heat that each mode carries, and that of the free path needn't be the product of the other two. These medians follow whichever modes still carry the heat, so more scattering can raise them.", "Branches are counted from the lowest at each wavevector.", "The phonons' mesh has 1,089 wavevectors, and a listed mode's share of the heat is that of all its equivalent wavevectors together. The modes nearest Γ also stand for the longer waves that the mesh misses, so their shares, and those of the lowest frequencies, depend on the mesh.", "Tunnelling between branches is in the conductivity, and is left out of the shares of the heat and of the medians.", "An element's sites are numbered in the order in which the structure lists them.", "The heat capacity and the diffusivity too are the vibrations' alone.", "Wavevectors q are in the reciprocal axes of the conventional cell.", "The remaining notes are on the crystal's structure and ground state.", "In our tests on oxides, the gap in r²SCAN with a U missed measured ones by 0.5 eV on average, and was about as often too wide as too narrow.", "r²SCAN+U can choose the wrong magnetic order, or give one to a crystal that really has none.", "With a U, an order of the d orbitals can distort a crystal far more than it really does."], "caution": "The crystal's structure or ground state is in some doubt; see the notes after the results.", "structure": {"cell": {"a": 5.012, "b": 5.099, "c": 5.515, "alpha": 62.56, "beta": 64.61, "gamma": 61.57}, "sites": [["Mn", "2i", 0.1449, 0.1371, 0.08], ["V", "2i", 0.354, 0.3365, 0.4521], ["O", "2i", 0.0751, 0.4464, 0.2714], ["O", "2i", 0.2805, 0.9343, 0.7293], ["O", "2i", 0.4713, 0.7141, 0.2645]], "relaxed_in": "r²SCAN+U (U = 1.7 eV on Mn and 1 eV on V)", "starting_structure": "a calculated one from the Open Quantum Materials Database"}, "values": {"conductivity_W_per_m_K": 8.0, "conductivity_by_axis_W_per_m_K": {"a": 8.8, "b": 8.5, "c": 7.6}, "principal_conductivities_W_per_m_K": [7.2, 7.8, 8.9], "isotopically_pure_conductivity_W_per_m_K": 8.0, "conductivity_in_100_nm_grains_W_per_m_K": 5.3, "conductivity_by_axis_within_one_100_nm_grain_W_per_m_K": {"a": 5.8, "b": 5.7, "c": 5.0}, "frequency_below_which_heat_is_carried_in_100_nm_grains_cm-1": {"50%": 102, "90%": 278}, "percent_of_heat_by_the_lowest_three_branches_in_100_nm_grains": 68, "lattice_thermal_diffusivity_mm2_per_s": 2.7, "isochoric_heat_capacity_MJ_per_m3_K": 3.01, "heat_carriers": {"median_free_path_nm": 40, "median_speed_km_per_s": 3.7, "median_lifetime_ps": 8.3, "percent_of_heat_capacity_that_carries_half_the_heat": 0.65}, "frequency_below_which_heat_is_carried_cm-1": {"50%": 79, "90%": 223}, "percent_of_heat_by_frequency_cm-1": {"0 to 50": 21, "50 to 100": 43, "100 to 150": 17, "150 to 200": 7, "200 to 250": 5, "250 to 300": 2, "300 to 350": 1, "over 350": 4}, "percent_of_heat_by_branch": {"1": 21, "2": 31, "3": 27, "4": 2, "5": 2, "6": 3, "7 to 30": 13}, "modes_that_carry_the_most_heat": [{"branch": 3, "at": "q = (0, 0, 1/9)", "equivalent_wavevectors": 2, "frequency_cm-1": 54, "speed_km_per_s": 6.8, "lifetime_ps": 42, "percent_of_heat": 3.5}, {"branch": 3, "at": "q = (1/11, 1/11, 1/9)", "equivalent_wavevectors": 2, "frequency_cm-1": 60, "speed_km_per_s": 7.8, "lifetime_ps": 28, "percent_of_heat": 3.0}, {"branch": 3, "at": "q = (1/11, 0, 0)", "equivalent_wavevectors": 2, "frequency_cm-1": 58, "speed_km_per_s": 8.0, "lifetime_ps": 27, "percent_of_heat": 2.8}, {"branch": 3, "at": "q = (0, 1/11, 0)", "equivalent_wavevectors": 2, "frequency_cm-1": 53, "speed_km_per_s": 7.4, "lifetime_ps": 26, "percent_of_heat": 2.4}, {"branch": 2, "at": "q = (1/11, 1/11, 0)", "equivalent_wavevectors": 2, "frequency_cm-1": 34, "speed_km_per_s": 4.1, "lifetime_ps": 77, "percent_of_heat": 2.0}, {"branch": 1, "at": "q = (0, 1/11, 1/9)", "equivalent_wavevectors": 2, "frequency_cm-1": 35, "speed_km_per_s": 3.9, "lifetime_ps": 81, "percent_of_heat": 2.0}, {"branch": 2, "at": "q = (1/11, 0, 1/9)", "equivalent_wavevectors": 2, "frequency_cm-1": 37, "speed_km_per_s": 4.0, "lifetime_ps": 73, "percent_of_heat": 1.9}, {"branch": 1, "at": "q = (1/11, 1/11, 0)", "equivalent_wavevectors": 2, "frequency_cm-1": 32, "speed_km_per_s": 3.8, "lifetime_ps": 69, "percent_of_heat": 1.6}], "heat_capacity_weighted_anharmonic_linewidth_percent_of_frequency": 2.3, "cubic_forces_at_classical_thermal_displacements_percent_of_harmonic": 16, "four_phonon_percent_of_heat_carrying_phonons_scattering": 6, "tunnelling_percent_of_conductivity": 5}, "ground_state": {"method": "r²SCAN+U", "program": "dft", "energy_above_hull_meV_per_atom": 13, "magnetic_order": "antiferromagnetic"}, "notes_on_the_results": {"notes": ["The direction of the lowest principal value lies 7° from the normal to a and b.", "The conductivity would be 6% higher without four-phonon scattering, and unchanged in the relaxation-time approximation.", "Our own correction for the longest sound waves, which phono3py's mesh samples poorly, gives 14% of the conductivity.", "The grains' walls are taken to scatter every phonon. The conductivity in grains includes 0.43 W/(m K) of tunnelling, which was calculated again with the walls' scattering added to the modes' widths. The values by axis within one grain include tunnelling.", "Tunnelling isn't calculated again for the mean values without four-phonon scattering and with one isotope of each element, but is held at 0.43 W/(m K).", "By the fitted force constants, the lowest optical mode at Γ is 158 cm⁻¹, moving the atoms mostly along c, with 88% of its kinetic energy on Mn; and the lowest mode of the waves that double the cell, at q = (0, 0, 1/2), is 105 cm⁻¹, moving the atoms mostly along b, with 50% of its kinetic energy on V, 32% on O (11% on O1 and 11% on O2) and 17% on Mn. A mode can be low because its atoms are heavy, so these shares needn't show which atom is held most loosely.", "A separate calculation of its harmonic spectrum, by frozen waves, found no imaginary mode at its own wavevectors.", "The remaining notes are on the crystal's structure and ground state.", "The crystal's relaxation began in space group R-3 with 10 atoms in the primitive cell, and didn't keep that symmetry.", "The pattern of the opposed spins is in doubt, since the order that was lowest in rougher runs seems to lack a change of structure by which the ground state gained.", "Against the structure on which the magnetic orders were first compared, the lowest one's relaxation strains the crystal by up to 2.9% and shifts atoms by up to 0.08 Å."]}, "run_times": {"this_property": ["Drawing of randomly displaced supercells: 3 s on 4 vCPUs (AMD EPYC).", "r²SCAN+U single point, 74 runs (spin-polarised): from 20 s (60 atoms, 2×2×2 k-mesh) to 2.6 min (100 atoms, 12 k-points) on 16 vCPUs, summing to 77 min.", "PBEsol+U single point, 4 runs (20 atoms, spin-polarised): from 8 s (24 k-points, light settings) to 15 s (48 k-points) on 4 vCPUs (AMD EPYC), summing to 47 s.", "PBEsol+U single point (20 atoms, 196 k-points, spin-polarised): 20 s on 16 vCPUs (AMD EPYC).", "PBEsol+U search for the lowest filling of the orbitals, 2 runs (20 atoms, 18 k-points, spin-polarised, light settings): 7 to 90 s each on 4 vCPUs (AMD EPYC).", "PBEsol+U relaxation (20 atoms, 48 k-points, spin-polarised, 8 steps): 17 s on 16 vCPUs (AMD EPYC).", "PBEsol+U single point with band energies, 3 runs (20 atoms, 196 k-points, spin-polarised): from 16 s (bands at 30 k-points) to 29 s (bands at 134 k-points) on 16 vCPUs (AMD EPYC), summing to 62 s.", "PBEsol+U DFPT permittivity and Born charges with their ground state (20 atoms, 108 k-points, further k-points of its own for the field's response, spin-polarised): 62 s on 16 vCPUs (AMD EPYC).", "phono3py and FourPhonon, phonon Boltzmann transport with three-phonon scattering and randomly sampled four-phonon processes, after a fit of force constants to given forces (10 atoms, 1,089 three-phonon q-points): 14 min on 16 vCPUs (AMD EPYC).", "Together these used 25 vCPU-hours."]}}